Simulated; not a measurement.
{"material": "amorphous Al₀.₇Sm₀.₃O₁.₅ on GaN", "family": "amorphous insulators on GaN and silicon carbide", "design": {"channel": "GaN", "host": "Al", "guest": "Sm", "share": 0.3, "nitrogen": 0}, "what": "one periodic stack of amorphous Al₀.₇Sm₀.₃O₁.₅ and GaN(0001), with two interfaces", "formula": "Al35Ga120Sm15H18N120O84", "method": "Quenched from the melt with the learned potential PET-MAD, and partly relaxed in r²SCAN (our DFT code) with the channel's inner planes held. The barriers use this stack's line-up, HSE06 edges for the channel, and dielectric-dependent PBE0 edges for the vibrating glass. The channel is two mirrored halves, whose backs are capped with hydrogen and face each other across a gap.", "check_against_measurements": {"summary": "Barriers for holes were compared with 18 photoemission values from three groups, mostly of simple oxides on GaN. A change of insulator within one group's values was 0.63 eV off, against 1.03 eV for predicting no change, but among the metal oxides alone it was hardly better than predicting no change. Barriers for electrons failed the same check (1.6 eV off, no better than no change), and oxynitrides, the interface's own dipole and the other properties are unchecked.", "properties": {"barrier for holes": {"bar": "missed, with an error in a change of 0.63 eV, where 0.5 was allowed and predicting no change gives 1.03", "least_change_taken_as_resolved": "0.65 eV"}}, "failed": {"barrier for electrons": "an error in a change of 1.63 eV, against a bar of 0.50 and 1.60 for predicting no change"}}, "known_limit": "Against 12 measured cases on GaN and SiC, ten of this method's conduction edges were within about 0.8 eV, as often high as low. MgO's was about 3 eV too low, and that of an oxide of Al and Ti 1.5 eV too high. So a change in the barrier for electrons between insulators was no better than predicting none. Where our DFT code holds a lanthanide's 4f shell in the core, it uses pslibrary's PAW files with an added f projector. That projector was set by agreement with VASP, so a repeat in VASP isn't wholly independent.", "caveats": ["The learned potential treated Sm as Y. DFT has Sm with its 4f shell in the core, so the edges leave out any 4f levels.", "By our own rule, a cell is partly crystallised if its cations' strongest Bragg peak is over half a perfect crystal's. Glassy ones have 0.15 to 0.4 of it, and some lie between.", "The hybrid's gaps of these glasses can miss those of real films by about 2 eV either way. Silica's is 9.9 eV against a measured 8.9 (Afanas'ev and Stesmans, 2000), and MgO's barriers on GaN are 2.3 eV for holes and 0.1 for electrons, against a measured 1.2 and 2.8 (Supardan and colleagues, 2019)."], "against_photoemission": "This very pair wasn't compared. In the check's Al₂O₃ on GaN, the insulator's conduction edge over the channel's valence edge is 0.13 eV above the median of 3 series of measurements (whose values span 0.8 eV), and the barrier for holes is within 0.1 eV of the median of 2 series of measurements (whose values span 0.8 eV). This design may miss by another amount.", "quench_ps": 13.8, "partly_crystallised": false, "strongest_bragg_peak_of_the_cations": 0.167, "barriers_ev": {"electrons": 2.085, "holes": 1.344}, "r2scan_gap_at_one_k_point_ev": 2.354, "largest_force_left_ev_angstrom": 0.056, "structure_from_learned_potential": {"lattice_angstrom": [[9.567, 5.524, 0.0], [-9.567, 5.524, 0.0], [0.0, 0.0, 46.83]], "sites_fractional": [["Ga", 0.0006, 0.4974, 0.597], ["Ga", 0.1812, 0.8416, 0.6008], ["Ga", 0.9978, 0.9977, 0.5981], ["Ga", 0.1712, 0.3316, 0.5949], ["Ga", 0.3399, 0.6651, 0.5989], ["Ga", 0.3329, 0.1662, 0.6008], ["Ga", 0.5041, 0.4969, 0.6008], ["Ga", 0.6665, 0.832, 0.5985], ["Ga", 0.5048, 0.0041, 0.6018], ["Ga", 0.668, 0.3293, 0.6011], ["Ga", 0.8287, 0.6607, 0.5992], ["Ga", 0.8328, 0.1639, 0.5963], ["N", 0.1718, 0.6692, 0.587], ["N", 0.3409, 0.007, 0.5855], ["N", 0.1665, 0.1616, 0.5846], ["N", 0.34, 0.5, 0.5851], ["N", 0.5016, 0.8358, 0.5861], ["N", 0.5015, 0.3309, 0.5866], ["N", 0.6638, 0.6653, 0.5851], ["N", 0.8314, 0.9957, 0.5845], ["N", 0.668, 0.1672, 0.5851], ["N", 0.8331, 0.4966, 0.5857], ["N", 0.0037, 0.8296, 0.5872], ["N", 0.0032, 0.332, 0.5836], ["Ga", 0.1678, 0.668, 0.5441], ["Ga", 0.3349, 0.0016, 0.5441], ["Ga", 0.1671, 0.1652, 0.5432], ["Ga", 0.3355, 0.5009, 0.5433], ["Ga", 0.5006, 0.8348, 0.5441], ["Ga", 0.5001, 0.3327, 0.5445], ["Ga", 0.6657, 0.6661, 0.5436], ["Ga", 0.833, 0.9991, 0.543], ["Ga", 0.6657, 0.1668, 0.5438], ["Ga", 0.8324, 0.499, 0.5438], ["Ga", 0.0008, 0.8323, 0.5445], ["Ga", 0.0001, 0.333, 0.5426], ["N", 0.0, 0.5, 0.53], ["N", 0.1667, 0.8333, 0.53], ["N", 0.0, 0.0, 0.53], ["N", 0.1667, 0.3333, 0.53], ["N", 0.3333, 0.6667, 0.53], ["N", 0.3333, 0.1667, 0.53], ["N", 0.5, 0.5, 0.53], ["N", 0.6667, 0.8333, 0.53], ["N", 0.5, 0.0, 0.53], ["N", 0.6667, 0.3333, 0.53], ["N", 0.8333, 0.6667, 0.53], ["N", 0.8333, 0.1667, 0.53], ["Ga", 0.0, 0.5, 0.4882], ["Ga", 0.1667, 0.8333, 0.4882], ["Ga", 0.0, 0.0, 0.4882], ["Ga", 0.1667, 0.3333, 0.4882], ["Ga", 0.3333, 0.6667, 0.4882], ["Ga", 0.3333, 0.1667, 0.4882], ["Ga", 0.5, 0.5, 0.4882], ["Ga", 0.6667, 0.8333, 0.4882], ["Ga", 0.5, 0.0, 0.4882], ["Ga", 0.6667, 0.3333, 0.4882], ["Ga", 0.8333, 0.6667, 0.4882], ["Ga", 0.8333, 0.1667, 0.4882], ["N", 0.1667, 0.6667, 0.4746], ["N", 0.3333, 1.0, 0.4746], ["N", 0.1667, 0.1667, 0.4746], ["N", 0.3333, 0.5, 0.4746], ["N", 0.5, 0.8333, 0.4746], ["N", 0.5, 0.3333, 0.4746], ["N", 0.6667, 0.6667, 0.4746], ["N", 0.8333, 1.0, 0.4746], ["N", 0.6667, 0.1667, 0.4746], ["N", 0.8333, 0.5, 0.4746], ["N", 0.0, 0.8333, 0.4746], ["N", 1.0, 0.3333, 0.4746], ["Ga", 0.1667, 0.6667, 0.4328], ["Ga", 0.3333, 1.0, 0.4328], ["Ga", 0.1667, 0.1667, 0.4328], ["Ga", 0.3333, 0.5, 0.4328], ["Ga", 0.5, 0.8333, 0.4328], ["Ga", 0.5, 0.3333, 0.4328], ["Ga", 0.6667, 0.6667, 0.4328], ["Ga", 0.8333, 1.0, 0.4328], ["Ga", 0.6667, 0.1667, 0.4328], ["Ga", 0.8333, 0.5, 0.4328], ["Ga", 0.0, 0.8333, 0.4328], ["Ga", 1.0, 0.3333, 0.4328], ["N", 0.0, 0.5, 0.4191], ["N", 0.1667, 0.8333, 0.4191], ["N", 0.0, 0.0, 0.4191], ["N", 0.1667, 0.3333, 0.4191], ["N", 0.3333, 0.6667, 0.4191], ["N", 0.3333, 0.1667, 0.4191], ["N", 0.5, 0.5, 0.4191], ["N", 0.6667, 0.8333, 0.4191], ["N", 0.5, 0.0, 0.4191], ["N", 0.6667, 0.3333, 0.4191], ["N", 0.8333, 0.6667, 0.4191], ["N", 0.8333, 0.1667, 0.4191], ["Ga", 0.0, 0.5, 0.3773], ["Ga", 0.1667, 0.8333, 0.3773], ["Ga", 0.0, 0.0, 0.3773], ["Ga", 0.1667, 0.3333, 0.3773], ["Ga", 0.3333, 0.6667, 0.3773], ["Ga", 0.3333, 0.1667, 0.3773], ["Ga", 0.5, 0.5, 0.3773], ["Ga", 0.6667, 0.8333, 0.3773], ["Ga", 0.5, 0.0, 0.3773], ["Ga", 0.6667, 0.3333, 0.3773], ["Ga", 0.8333, 0.6667, 0.3773], ["Ga", 0.8333, 0.1667, 0.3773], ["N", 0.1667, 0.6667, 0.3636], ["N", 0.3333, 1.0, 0.3636], ["N", 0.1667, 0.1667, 0.3636], ["N", 0.3333, 0.5, 0.3636], ["N", 0.5, 0.8333, 0.3636], ["N", 0.5, 0.3333, 0.3636], ["N", 0.6667, 0.6667, 0.3636], ["N", 0.8333, 1.0, 0.3636], ["N", 0.6667, 0.1667, 0.3636], ["N", 0.8333, 0.5, 0.3636], ["N", 0.0, 0.8333, 0.3636], ["N", 1.0, 0.3333, 0.3636], ["H", 0.3333, 1.0, 0.3419], ["H", 0.1667, 0.1667, 0.3419], ["H", 0.3333, 0.5, 0.3419], ["H", 0.5, 0.8333, 0.3419], ["H", 0.6667, 0.6667, 0.3419], ["H", 0.6667, 0.1667, 0.3419], ["H", 0.8333, 0.5, 0.3419], ["H", 0.0, 0.8333, 0.3419], ["H", 1.0, 0.3333, 0.3419], ["Ga", 0.0012, 0.5033, 0.0005], ["Ga", 0.1724, 0.8413, 0.9989], ["Ga", 0.0001, 0.0034, 0.0002], ["Ga", 0.1677, 0.3404, 1.0], ["Ga", 0.3315, 0.6677, 0.0012], ["Ga", 0.3367, 0.1726, 0.0003], ["Ga", 0.496, 0.496, 0.0031], ["Ga", 0.6635, 0.8337, 0.0008], ["Ga", 0.4991, 0.0033, 0.9995], ["Ga", 0.6727, 0.3348, 0.9991], ["Ga", 0.8255, 0.6614, 0.9991], ["Ga", 0.8372, 0.1717, 0.9998], ["N", 0.1674, 0.6731, 0.0132], ["N", 0.3342, 0.0052, 0.0139], ["N", 0.1687, 0.1715, 0.0131], ["N", 0.3326, 0.5022, 0.0154], ["N", 0.4973, 0.8364, 0.014], ["N", 0.5056, 0.3342, 0.014], ["N", 0.6643, 0.6666, 0.014], ["N", 0.8317, 0.001, 0.0133], ["N", 0.6676, 0.1672, 0.0132], ["N", 0.8346, 0.5027, 0.014], ["N", 0.9977, 0.8312, 0.0116], ["N", 0.0006, 0.3363, 0.0146], ["Ga", 0.1666, 0.6677, 0.0553], ["Ga", 0.3336, 0.0005, 0.0554], ["Ga", 0.1672, 0.1677, 0.0551], ["Ga", 0.3325, 0.5, 0.0563], ["Ga", 0.4995, 0.8339, 0.0555], ["Ga", 0.5013, 0.3329, 0.0557], ["Ga", 0.6671, 0.6671, 0.0557], ["Ga", 0.8331, 0.0005, 0.0553], ["Ga", 0.6669, 0.1668, 0.055], ["Ga", 0.8335, 0.5004, 0.0554], ["Ga", 0.9998, 0.8326, 0.0546], ["Ga", 0.0001, 0.3336, 0.0556], ["N", 0.0, 0.5, 0.0691], ["N", 0.1667, 0.8333, 0.0691], ["N", 0.0, 0.0, 0.0691], ["N", 0.1667, 0.3333, 0.0691], ["N", 0.3333, 0.6667, 0.0691], ["N", 0.3333, 0.1667, 0.0691], ["N", 0.5, 0.5, 0.0691], ["N", 0.6667, 0.8333, 0.0691], ["N", 0.5, 0.0, 0.0691], ["N", 0.6667, 0.3333, 0.0691], ["N", 0.8333, 0.6667, 0.0691], ["N", 0.8333, 0.1667, 0.0691], ["Ga", 0.0, 0.5, 0.1109], ["Ga", 0.1667, 0.8333, 0.1109], ["Ga", 0.0, 0.0, 0.1109], ["Ga", 0.1667, 0.3333, 0.1109], ["Ga", 0.3333, 0.6667, 0.1109], ["Ga", 0.3333, 0.1667, 0.1109], ["Ga", 0.5, 0.5, 0.1109], ["Ga", 0.6667, 0.8333, 0.1109], ["Ga", 0.5, 0.0, 0.1109], ["Ga", 0.6667, 0.3333, 0.1109], ["Ga", 0.8333, 0.6667, 0.1109], ["Ga", 0.8333, 0.1667, 0.1109], ["N", 0.1667, 0.6667, 0.1246], ["N", 0.3333, 1.0, 0.1246], ["N", 0.1667, 0.1667, 0.1246], ["N", 0.3333, 0.5, 0.1246], ["N", 0.5, 0.8333, 0.1246], ["N", 0.5, 0.3333, 0.1246], ["N", 0.6667, 0.6667, 0.1246], ["N", 0.8333, 1.0, 0.1246], ["N", 0.6667, 0.1667, 0.1246], ["N", 0.8333, 0.5, 0.1246], ["N", 0.0, 0.8333, 0.1246], ["N", 1.0, 0.3333, 0.1246], ["Ga", 0.1667, 0.6667, 0.1664], ["Ga", 0.3333, 1.0, 0.1664], ["Ga", 0.1667, 0.1667, 0.1664], ["Ga", 0.3333, 0.5, 0.1664], ["Ga", 0.5, 0.8333, 0.1664], ["Ga", 0.5, 0.3333, 0.1664], ["Ga", 0.6667, 0.6667, 0.1664], ["Ga", 0.8333, 1.0, 0.1664], ["Ga", 0.6667, 0.1667, 0.1664], ["Ga", 0.8333, 0.5, 0.1664], ["Ga", 0.0, 0.8333, 0.1664], ["Ga", 1.0, 0.3333, 0.1664], ["N", 0.0, 0.5, 0.18], ["N", 0.1667, 0.8333, 0.18], ["N", 0.0, 0.0, 0.18], ["N", 0.1667, 0.3333, 0.18], ["N", 0.3333, 0.6667, 0.18], ["N", 0.3333, 0.1667, 0.18], ["N", 0.5, 0.5, 0.18], ["N", 0.6667, 0.8333, 0.18], ["N", 0.5, 0.0, 0.18], ["N", 0.6667, 0.3333, 0.18], ["N", 0.8333, 0.6667, 0.18], ["N", 0.8333, 0.1667, 0.18], ["Ga", 0.0, 0.5, 0.2218], ["Ga", 0.1667, 0.8333, 0.2218], ["Ga", 0.0, 0.0, 0.2218], ["Ga", 0.1667, 0.3333, 0.2218], ["Ga", 0.3333, 0.6667, 0.2218], ["Ga", 0.3333, 0.1667, 0.2218], ["Ga", 0.5, 0.5, 0.2218], ["Ga", 0.6667, 0.8333, 0.2218], ["Ga", 0.5, 0.0, 0.2218], ["Ga", 0.6667, 0.3333, 0.2218], ["Ga", 0.8333, 0.6667, 0.2218], ["Ga", 0.8333, 0.1667, 0.2218], ["N", 0.1667, 0.6667, 0.2355], ["N", 0.3333, 1.0, 0.2355], ["N", 0.1667, 0.1667, 0.2355], ["N", 0.3333, 0.5, 0.2355], ["N", 0.5, 0.8333, 0.2355], ["N", 0.5, 0.3333, 0.2355], ["N", 0.6667, 0.6667, 0.2355], ["N", 0.8333, 1.0, 0.2355], ["N", 0.6667, 0.1667, 0.2355], ["N", 0.8333, 0.5, 0.2355], ["N", 0.0, 0.8333, 0.2355], ["N", 1.0, 0.3333, 0.2355], ["H", 0.3333, 1.0, 0.2573], ["H", 0.1667, 0.1667, 0.2573], ["H", 0.3333, 0.5, 0.2573], ["H", 0.5, 0.8333, 0.2573], ["H", 0.6667, 0.6667, 0.2573], ["H", 0.6667, 0.1667, 0.2573], ["H", 0.8333, 0.5, 0.2573], ["H", 0.0, 0.8333, 0.2573], ["H", 1.0, 0.3333, 0.2573], ["O", 0.4945, 0.9003, 0.901], ["Sm", 0.3973, 0.6274, 0.8246], ["Sm", 0.1374, 0.9693, 0.6645], ["O", 0.6235, 0.8084, 0.9621], ["O", 0.7738, 0.5291, 0.6836], ["O", 0.3689, 0.1893, 0.9604], ["O", 0.7732, 0.9393, 0.7972], ["O", 0.1766, 0.5806, 0.8366], ["O", 0.4925, 0.1088, 0.6897], ["O", 0.6462, 0.8692, 0.7396], ["O", 0.0562, 0.9619, 0.9038], ["O", 0.0532, 0.2351, 0.7309], ["Al", 0.863, 0.6765, 0.6636], ["O", 0.0174, 0.4756, 0.6358], ["Sm", 0.7941, 0.803, 0.7274], ["O", 0.68, 0.2805, 0.8075], ["O", 0.8052, 0.7843, 0.8731], ["Al", 0.2284, 0.7552, 0.7196], ["O", 0.5669, 0.4296, 0.9178], ["Sm", 0.1654, 0.668, 0.6577], ["Al", 0.0563, 0.6355, 0.7681], ["O", 0.0239, 0.7438, 0.6487], ["O", 0.0057, 0.6812, 0.8587], ["Sm", 0.7853, 0.1384, 0.8152], ["O", 0.4802, 0.7303, 0.8655], ["Sm", 0.5608, 0.5552, 0.8783], ["O", 0.0133, 0.4991, 0.9615], ["Al", 0.1978, 0.1223, 0.8902], ["Al", 0.507, 0.7385, 0.6596], ["Al", 0.4046, 0.337, 0.9378], ["O", 0.6664, 0.8261, 0.64], ["Al", 0.7047, 0.3703, 0.84], ["Al", 0.8604, 0.7013, 0.8481], ["O", 0.9938, 0.5547, 0.8018], ["O", 0.5571, 0.2453, 0.7471], ["Al", 0.0934, 0.6825, 0.8276], ["Sm", 0.0196, 0.5153, 0.8839], ["O", 0.9894, 0.3003, 0.6816], ["O", 0.0031, 0.2861, 0.8151], ["O", 0.0961, 0.0688, 0.8011], ["O", 0.9108, 0.7844, 0.8161], ["Al", 0.099, 0.4593, 0.8034], ["O", 0.3437, 0.4434, 0.7388], ["O", 0.5235, 0.3654, 0.6964], ["O", 0.8722, 0.8202, 0.6819], ["O", 0.2958, 0.1654, 0.6405], ["O", 0.253, 0.8723, 0.6911], ["O", 0.0479, 0.127, 0.8695], ["Al", 0.3766, 0.9391, 0.8166], ["O", 0.7843, 0.2984, 0.7106], ["O", 0.356, 0.6612, 0.6388], ["O", 0.2543, 0.2628, 0.9152], ["Al", 0.3546, 0.033, 0.944], ["O", 0.4757, 0.6977, 0.7806], ["O", 0.8569, 0.179, 0.635], ["Al", 0.7225, 0.2126, 0.8785], ["Al", 0.9229, 0.919, 0.7952], ["O", 0.4832, 0.6327, 0.915], ["O", 0.2041, 0.8245, 0.8072], ["Sm", 0.0278, 0.1795, 0.9322], ["O", 0.7334, 0.212, 0.9146], ["O", 0.3269, 0.639, 0.9616], ["O", 0.9732, 0.9835, 0.637], ["Al", 0.9761, 0.1513, 0.6981], ["O", 0.6377, 0.589, 0.7324], ["Al", 0.5702, 0.1729, 0.7792], ["O", 0.6962, 0.0631, 0.8592], ["Al", 0.3993, 0.7157, 0.8995], ["O", 0.4886, 0.012, 0.9599], ["O", 0.2596, 0.4508, 0.7971], ["O", 0.4712, 0.4842, 0.9634], ["O", 0.1724, 0.3319, 0.635], ["O", 0.8471, 0.1862, 0.9604], ["O", 0.1683, 0.3595, 0.961], ["Al", 0.4763, 0.4983, 0.7107], ["O", 0.2756, 0.888, 0.6377], ["O", 0.7119, 0.5284, 0.8478], ["Sm", 0.6602, 0.0008, 0.9335], ["Al", 0.8607, 0.3459, 0.9397], ["Sm", 0.7221, 0.4451, 0.7277], ["Al", 0.5106, 0.7903, 0.715], ["Al", 0.4541, 0.1984, 0.7155], ["O", 0.5289, 0.6641, 0.6921], ["O", 0.3095, 0.3798, 0.6891], ["O", 0.7463, 0.607, 0.6352], ["O", 0.397, 0.9665, 0.8542], ["O", 0.4004, 0.074, 0.7931], ["O", 0.4792, 0.4514, 0.6412], ["Sm", 0.1932, 0.996, 0.7688], ["Al", 0.3073, 0.3229, 0.6542], ["O", 0.3932, 0.4543, 0.8492], ["O", 0.29, 0.1541, 0.7314], ["O", 0.5861, 0.2443, 0.8663], ["O", 0.717, 0.3584, 0.9605], ["O", 0.2953, 0.1568, 0.8586], ["Sm", 0.9997, 0.4079, 0.7236], ["Al", 0.4135, 0.1121, 0.8723], ["O", 0.8442, 0.3538, 0.857], ["O", 0.6345, 0.0566, 0.7774], ["O", 0.8347, 0.0051, 0.9113], ["O", 0.547, 0.0255, 0.6399], ["Al", 0.0161, 0.3226, 0.6457], ["Al", 0.7268, 0.4898, 0.9371], ["Al", 0.6273, 0.4424, 0.6588], ["O", 0.3463, 0.0744, 0.9077], ["O", 0.8093, 0.0201, 0.6875], ["Al", 0.9124, 0.9611, 0.8841], ["O", 0.8659, 0.5057, 0.9158], ["O", 0.223, 0.6173, 0.9093], ["O", 0.3555, 0.7156, 0.7335], ["Al", 0.1603, 0.5052, 0.9427], ["O", 0.4818, 0.8549, 0.6824], ["O", 0.1252, 0.5996, 0.7006], ["Al", 0.486, 0.6441, 0.9515], ["Al", 0.2228, 0.2667, 0.7197], ["Sm", 0.1874, 0.249, 0.8304], ["O", 0.1613, 0.7951, 0.7498], ["Sm", 0.7157, 0.1881, 0.6707], ["Al", 0.4129, 0.9602, 0.667], ["O", 0.6603, 0.3214, 0.6408], ["O", 0.1961, 0.8855, 0.9588], ["O", 0.1111, 0.1191, 0.6902], ["O", 0.8032, 0.6477, 0.9586], ["O", 0.0162, 0.3689, 0.9185], ["Al", 0.3248, 0.5612, 0.7621], ["Al", 0.527, 0.912, 0.8604], ["Al", 0.8269, 0.925, 0.6592], ["Sm", 0.9948, 0.8291, 0.9399], ["O", 0.1432, 0.5315, 0.7649], ["Al", 0.6094, 0.8818, 0.778], ["O", 0.9541, 0.8871, 0.7592], ["O", 1.0, 0.0025, 0.9612], ["O", 0.9204, 0.5398, 0.7454], ["O", 0.5002, 0.8788, 0.8195]]}, "structure_after_r2scan": {"lattice_angstrom": [[9.567, 5.524, 0.0], [-9.567, 5.524, 0.0], [0.0, 0.0, 46.83]], "sites_fractional": [["Ga", 0.9976, 0.4963, 0.5965], ["Ga", 0.1775, 0.8396, 0.6008], ["Ga", 0.9986, 0.999, 0.5968], ["Ga", 0.1701, 0.3326, 0.5949], ["Ga", 0.341, 0.6665, 0.5982], ["Ga", 0.3329, 0.1674, 0.6004], ["Ga", 0.5011, 0.4953, 0.6016], ["Ga", 0.6668, 0.8327, 0.5977], ["Ga", 0.5031, 0.0046, 0.6007], ["Ga", 0.6664, 0.3306, 0.6011], ["Ga", 0.8276, 0.6612, 0.5995], ["Ga", 0.8311, 0.1622, 0.5961], ["N", 0.1707, 0.6679, 0.587], ["N", 0.338, 0.0057, 0.5853], ["N", 0.1669, 0.1639, 0.5841], ["N", 0.3392, 0.5002, 0.585], ["N", 0.5022, 0.8371, 0.5855], ["N", 0.5011, 0.3318, 0.5863], ["N", 0.6619, 0.6643, 0.5852], ["N", 0.8311, 0.9959, 0.5837], ["N", 0.6679, 0.1689, 0.585], ["N", 0.8314, 0.4976, 0.5855], ["N", 0.0021, 0.8292, 0.5866], ["N", 0.0012, 0.331, 0.5834], ["Ga", 0.1677, 0.6679, 0.5442], ["Ga", 0.3345, 0.0016, 0.5441], ["Ga", 0.1674, 0.1658, 0.543], ["Ga", 0.3357, 0.5008, 0.5435], ["Ga", 0.5008, 0.835, 0.5439], ["Ga", 0.5001, 0.333, 0.5446], ["Ga", 0.6653, 0.6658, 0.5438], ["Ga", 0.8328, 0.9992, 0.5427], ["Ga", 0.6659, 0.1673, 0.5438], ["Ga", 0.8318, 0.4992, 0.5439], ["Ga", 0.0004, 0.832, 0.5444], ["Ga", 0.9999, 0.3328, 0.5425], ["N", 0.0, 0.5, 0.53], ["N", 0.1667, 0.8333, 0.53], ["N", 0.0, 0.0, 0.53], ["N", 0.1667, 0.3333, 0.53], ["N", 0.3333, 0.6667, 0.53], ["N", 0.3333, 0.1667, 0.53], ["N", 0.5, 0.5, 0.53], ["N", 0.6667, 0.8333, 0.53], ["N", 0.5, 0.0, 0.53], ["N", 0.6667, 0.3333, 0.53], ["N", 0.8333, 0.6667, 0.53], ["N", 0.8333, 0.1667, 0.53], ["Ga", 0.0, 0.5, 0.4882], ["Ga", 0.1667, 0.8333, 0.4882], ["Ga", 0.0, 0.0, 0.4882], ["Ga", 0.1667, 0.3333, 0.4882], ["Ga", 0.3333, 0.6667, 0.4882], ["Ga", 0.3333, 0.1667, 0.4882], ["Ga", 0.5, 0.5, 0.4882], ["Ga", 0.6667, 0.8333, 0.4882], ["Ga", 0.5, 0.0, 0.4882], ["Ga", 0.6667, 0.3333, 0.4882], ["Ga", 0.8333, 0.6667, 0.4882], ["Ga", 0.8333, 0.1667, 0.4882], ["N", 0.1667, 0.6667, 0.4746], ["N", 0.3333, 1.0, 0.4746], ["N", 0.1667, 0.1667, 0.4746], ["N", 0.3333, 0.5, 0.4746], ["N", 0.5, 0.8333, 0.4746], ["N", 0.5, 0.3333, 0.4746], ["N", 0.6667, 0.6667, 0.4746], ["N", 0.8333, 1.0, 0.4746], ["N", 0.6667, 0.1667, 0.4746], ["N", 0.8333, 0.5, 0.4746], ["N", 0.0, 0.8333, 0.4746], ["N", 1.0, 0.3333, 0.4746], ["Ga", 0.1667, 0.6667, 0.4328], ["Ga", 0.3333, 1.0, 0.4328], ["Ga", 0.1667, 0.1667, 0.4328], ["Ga", 0.3333, 0.5, 0.4328], ["Ga", 0.5, 0.8333, 0.4328], ["Ga", 0.5, 0.3333, 0.4328], ["Ga", 0.6667, 0.6667, 0.4328], ["Ga", 0.8333, 1.0, 0.4328], ["Ga", 0.6667, 0.1667, 0.4328], ["Ga", 0.8333, 0.5, 0.4328], ["Ga", 0.0, 0.8333, 0.4328], ["Ga", 1.0, 0.3333, 0.4328], ["N", 0.0, 0.5, 0.4191], ["N", 0.1667, 0.8333, 0.4191], ["N", 0.0, 0.0, 0.4191], ["N", 0.1667, 0.3333, 0.4191], ["N", 0.3333, 0.6667, 0.4191], ["N", 0.3333, 0.1667, 0.4191], ["N", 0.5, 0.5, 0.4191], ["N", 0.6667, 0.8333, 0.4191], ["N", 0.5, 0.0, 0.4191], ["N", 0.6667, 0.3333, 0.4191], ["N", 0.8333, 0.6667, 0.4191], ["N", 0.8333, 0.1667, 0.4191], ["Ga", 0.0, 0.5, 0.3773], ["Ga", 0.1667, 0.8333, 0.3773], ["Ga", 0.0, 0.0, 0.3773], ["Ga", 0.1667, 0.3333, 0.3773], ["Ga", 0.3333, 0.6667, 0.3773], ["Ga", 0.3333, 0.1667, 0.3773], ["Ga", 0.5, 0.5, 0.3773], ["Ga", 0.6667, 0.8333, 0.3773], ["Ga", 0.5, 0.0, 0.3773], ["Ga", 0.6667, 0.3333, 0.3773], ["Ga", 0.8333, 0.6667, 0.3773], ["Ga", 0.8333, 0.1667, 0.3773], ["N", 0.1667, 0.6667, 0.3636], ["N", 0.3333, 1.0, 0.3636], ["N", 0.1667, 0.1667, 0.3636], ["N", 0.3333, 0.5, 0.3636], ["N", 0.5, 0.8333, 0.3636], ["N", 0.5, 0.3333, 0.3636], ["N", 0.6667, 0.6667, 0.3636], ["N", 0.8333, 1.0, 0.3636], ["N", 0.6667, 0.1667, 0.3636], ["N", 0.8333, 0.5, 0.3636], ["N", 0.0, 0.8333, 0.3636], ["N", 1.0, 0.3333, 0.3636], ["H", 0.3333, 1.0, 0.3419], ["H", 0.1667, 0.1667, 0.3419], ["H", 0.3333, 0.5, 0.3419], ["H", 0.5, 0.8333, 0.3419], ["H", 0.6667, 0.6667, 0.3419], ["H", 0.6667, 0.1667, 0.3419], ["H", 0.8333, 0.5, 0.3419], ["H", 0.0, 0.8333, 0.3419], ["H", 1.0, 0.3333, 0.3419], ["Ga", 0.9996, 0.5015, 0.0012], ["Ga", 0.1708, 0.8395, 0.9991], ["Ga", 0.998, 0.9974, 0.9994], ["Ga", 0.1667, 0.3384, 0.0001], ["Ga", 0.3299, 0.6662, 0.0015], ["Ga", 0.3354, 0.1707, 0.0003], ["Ga", 0.4952, 0.4944, 0.0032], ["Ga", 0.6617, 0.8307, 0.0013], ["Ga", 0.4973, 0.0023, 0.9999], ["Ga", 0.6733, 0.3344, 0.9994], ["Ga", 0.8245, 0.6613, 0.0002], ["Ga", 0.8355, 0.1672, 0.0011], ["N", 0.1662, 0.6714, 0.0135], ["N", 0.3326, 0.0038, 0.0141], ["N", 0.1667, 0.1686, 0.0128], ["N", 0.3318, 0.5007, 0.0156], ["N", 0.4958, 0.8355, 0.0142], ["N", 0.5052, 0.3326, 0.0138], ["N", 0.6621, 0.6645, 0.0147], ["N", 0.831, 0.9974, 0.0136], ["N", 0.6667, 0.1663, 0.0135], ["N", 0.8336, 0.5012, 0.0144], ["N", 0.9976, 0.8289, 0.0126], ["N", 0.9995, 0.3344, 0.0149], ["Ga", 0.1665, 0.6677, 0.0553], ["Ga", 0.3332, 0.0003, 0.0555], ["Ga", 0.1666, 0.1672, 0.0549], ["Ga", 0.3325, 0.4999, 0.0563], ["Ga", 0.4993, 0.8339, 0.0556], ["Ga", 0.5012, 0.3328, 0.0556], ["Ga", 0.6666, 0.6667, 0.056], ["Ga", 0.8333, 0.9998, 0.0554], ["Ga", 0.6665, 0.1667, 0.0552], ["Ga", 0.8333, 0.5002, 0.0556], ["Ga", 0.9998, 0.8324, 0.0548], ["Ga", 0.0002, 0.3335, 0.0558], ["N", 0.0, 0.5, 0.0691], ["N", 0.1667, 0.8333, 0.0691], ["N", 0.0, 0.0, 0.0691], ["N", 0.1667, 0.3333, 0.0691], ["N", 0.3333, 0.6667, 0.0691], ["N", 0.3333, 0.1667, 0.0691], ["N", 0.5, 0.5, 0.0691], ["N", 0.6667, 0.8333, 0.0691], ["N", 0.5, 0.0, 0.0691], ["N", 0.6667, 0.3333, 0.0691], ["N", 0.8333, 0.6667, 0.0691], ["N", 0.8333, 0.1667, 0.0691], ["Ga", 0.0, 0.5, 0.1109], ["Ga", 0.1667, 0.8333, 0.1109], ["Ga", 0.0, 0.0, 0.1109], ["Ga", 0.1667, 0.3333, 0.1109], ["Ga", 0.3333, 0.6667, 0.1109], ["Ga", 0.3333, 0.1667, 0.1109], ["Ga", 0.5, 0.5, 0.1109], ["Ga", 0.6667, 0.8333, 0.1109], ["Ga", 0.5, 0.0, 0.1109], ["Ga", 0.6667, 0.3333, 0.1109], ["Ga", 0.8333, 0.6667, 0.1109], ["Ga", 0.8333, 0.1667, 0.1109], ["N", 0.1667, 0.6667, 0.1246], ["N", 0.3333, 1.0, 0.1246], ["N", 0.1667, 0.1667, 0.1246], ["N", 0.3333, 0.5, 0.1246], ["N", 0.5, 0.8333, 0.1246], ["N", 0.5, 0.3333, 0.1246], ["N", 0.6667, 0.6667, 0.1246], ["N", 0.8333, 1.0, 0.1246], ["N", 0.6667, 0.1667, 0.1246], ["N", 0.8333, 0.5, 0.1246], ["N", 0.0, 0.8333, 0.1246], ["N", 1.0, 0.3333, 0.1246], ["Ga", 0.1667, 0.6667, 0.1664], ["Ga", 0.3333, 1.0, 0.1664], ["Ga", 0.1667, 0.1667, 0.1664], ["Ga", 0.3333, 0.5, 0.1664], ["Ga", 0.5, 0.8333, 0.1664], ["Ga", 0.5, 0.3333, 0.1664], ["Ga", 0.6667, 0.6667, 0.1664], ["Ga", 0.8333, 1.0, 0.1664], ["Ga", 0.6667, 0.1667, 0.1664], ["Ga", 0.8333, 0.5, 0.1664], ["Ga", 0.0, 0.8333, 0.1664], ["Ga", 1.0, 0.3333, 0.1664], ["N", 0.0, 0.5, 0.18], ["N", 0.1667, 0.8333, 0.18], ["N", 0.0, 0.0, 0.18], ["N", 0.1667, 0.3333, 0.18], ["N", 0.3333, 0.6667, 0.18], ["N", 0.3333, 0.1667, 0.18], ["N", 0.5, 0.5, 0.18], ["N", 0.6667, 0.8333, 0.18], ["N", 0.5, 0.0, 0.18], ["N", 0.6667, 0.3333, 0.18], ["N", 0.8333, 0.6667, 0.18], ["N", 0.8333, 0.1667, 0.18], ["Ga", 0.0, 0.5, 0.2218], ["Ga", 0.1667, 0.8333, 0.2218], ["Ga", 0.0, 0.0, 0.2218], ["Ga", 0.1667, 0.3333, 0.2218], ["Ga", 0.3333, 0.6667, 0.2218], ["Ga", 0.3333, 0.1667, 0.2218], ["Ga", 0.5, 0.5, 0.2218], ["Ga", 0.6667, 0.8333, 0.2218], ["Ga", 0.5, 0.0, 0.2218], ["Ga", 0.6667, 0.3333, 0.2218], ["Ga", 0.8333, 0.6667, 0.2218], ["Ga", 0.8333, 0.1667, 0.2218], ["N", 0.1667, 0.6667, 0.2355], ["N", 0.3333, 1.0, 0.2355], ["N", 0.1667, 0.1667, 0.2355], ["N", 0.3333, 0.5, 0.2355], ["N", 0.5, 0.8333, 0.2355], ["N", 0.5, 0.3333, 0.2355], ["N", 0.6667, 0.6667, 0.2355], ["N", 0.8333, 1.0, 0.2355], ["N", 0.6667, 0.1667, 0.2355], ["N", 0.8333, 0.5, 0.2355], ["N", 0.0, 0.8333, 0.2355], ["N", 1.0, 0.3333, 0.2355], ["H", 0.3333, 1.0, 0.2573], ["H", 0.1667, 0.1667, 0.2573], ["H", 0.3333, 0.5, 0.2573], ["H", 0.5, 0.8333, 0.2573], ["H", 0.6667, 0.6667, 0.2573], ["H", 0.6667, 0.1667, 0.2573], ["H", 0.8333, 0.5, 0.2573], ["H", 0.0, 0.8333, 0.2573], ["H", 1.0, 0.3333, 0.2573], ["O", 0.4747, 0.8928, 0.901], ["Sm", 0.409, 0.6267, 0.8233], ["Sm", 0.1388, 0.9686, 0.6646], ["O", 0.6164, 0.7995, 0.9632], ["O", 0.7676, 0.5324, 0.6844], ["O", 0.3632, 0.1839, 0.9604], ["O", 0.7689, 0.9369, 0.7945], ["O", 0.1779, 0.5706, 0.838], ["O", 0.4775, 0.1113, 0.6878], ["O", 0.6398, 0.8842, 0.7375], ["O", 0.0521, 0.9623, 0.9035], ["O", 0.0541, 0.2297, 0.7291], ["Al", 0.8622, 0.6727, 0.6627], ["O", 0.0015, 0.4661, 0.6351], ["Sm", 0.7924, 0.8182, 0.7245], ["O", 0.669, 0.2784, 0.8068], ["O", 0.8072, 0.7864, 0.87], ["Al", 0.2169, 0.749, 0.7197], ["O", 0.5673, 0.4239, 0.9191], ["Sm", 0.163, 0.6579, 0.6578], ["Al", 0.062, 0.6484, 0.7716], ["O", 0.0186, 0.7348, 0.6457], ["O", 0.0121, 0.6907, 0.8577], ["Sm", 0.7766, 0.1338, 0.816], ["O", 0.4741, 0.7264, 0.8663], ["Sm", 0.5699, 0.5566, 0.879], ["O", 0.0059, 0.4926, 0.9621], ["Al", 0.1958, 0.1197, 0.8899], ["Al", 0.5138, 0.7509, 0.6584], ["Al", 0.404, 0.3326, 0.9379], ["O", 0.6717, 0.8341, 0.6389], ["Al", 0.6968, 0.3639, 0.8396], ["Al", 0.8637, 0.7015, 0.8456], ["O", 0.9908, 0.5463, 0.8039], ["O", 0.5337, 0.2396, 0.7477], ["Al", 0.0989, 0.6729, 0.8288], ["Sm", 0.0098, 0.512, 0.8844], ["O", 0.9746, 0.3027, 0.6813], ["O", 0.9998, 0.2836, 0.8135], ["O", 0.0888, 0.0641, 0.8001], ["O", 0.9012, 0.7765, 0.8127], ["Al", 0.0994, 0.4583, 0.8034], ["O", 0.3427, 0.4471, 0.7385], ["O", 0.5173, 0.3724, 0.696], ["O", 0.8845, 0.8257, 0.6795], ["O", 0.2951, 0.1659, 0.6393], ["O", 0.2517, 0.8642, 0.6908], ["O", 0.0448, 0.1285, 0.8701], ["Al", 0.3698, 0.929, 0.8155], ["O", 0.7668, 0.2954, 0.7136], ["O", 0.3639, 0.6688, 0.6377], ["O", 0.2577, 0.2626, 0.9145], ["Al", 0.3492, 0.0276, 0.9441], ["O", 0.4742, 0.7056, 0.7779], ["O", 0.8534, 0.1679, 0.6349], ["Al", 0.7119, 0.2062, 0.8792], ["Al", 0.9182, 0.9159, 0.7931], ["O", 0.4801, 0.6334, 0.9158], ["O", 0.2033, 0.8001, 0.8045], ["Sm", 0.0252, 0.1645, 0.9321], ["O", 0.731, 0.2169, 0.9153], ["O", 0.3201, 0.6339, 0.9622], ["O", 0.9764, 0.9855, 0.6353], ["Al", 0.9831, 0.1603, 0.6955], ["O", 0.6284, 0.6007, 0.7322], ["Al", 0.5578, 0.169, 0.7791], ["O", 0.684, 0.0543, 0.8615], ["Al", 0.39, 0.7085, 0.8998], ["O", 0.485, 0.0125, 0.9606], ["O", 0.2595, 0.4499, 0.7958], ["O", 0.4636, 0.4777, 0.9637], ["O", 0.1674, 0.3363, 0.6348], ["O", 0.8405, 0.1736, 0.9617], ["O", 0.1638, 0.3551, 0.9613], ["Al", 0.475, 0.5111, 0.7094], ["O", 0.2713, 0.8871, 0.6376], ["O", 0.7191, 0.5273, 0.8471], ["Sm", 0.6495, 0.9869, 0.9331], ["Al", 0.8554, 0.3257, 0.943], ["Sm", 0.7154, 0.4552, 0.7316], ["Al", 0.5054, 0.7965, 0.7135], ["Al", 0.4494, 0.2054, 0.7138], ["O", 0.5355, 0.6781, 0.6908], ["O", 0.3131, 0.4068, 0.6881], ["O", 0.7401, 0.6071, 0.6352], ["O", 0.3803, 0.9528, 0.8535], ["O", 0.3905, 0.0669, 0.7939], ["O", 0.4696, 0.4449, 0.6412], ["Sm", 0.194, 0.0095, 0.765], ["Al", 0.2901, 0.3129, 0.6558], ["O", 0.4055, 0.4503, 0.848], ["O", 0.2795, 0.1584, 0.726], ["O", 0.576, 0.2364, 0.8661], ["O", 0.7218, 0.3582, 0.9604], ["O", 0.2875, 0.1459, 0.8583], ["Sm", 0.986, 0.4021, 0.7269], ["Al", 0.4037, 0.1001, 0.872], ["O", 0.8327, 0.3417, 0.8567], ["O", 0.6265, 0.0575, 0.7764], ["O", 0.8255, 0.9947, 0.9097], ["O", 0.5419, 0.0274, 0.6387], ["Al", 0.0074, 0.3178, 0.6451], ["Al", 0.7284, 0.4917, 0.9379], ["Al", 0.6198, 0.4444, 0.6591], ["O", 0.3387, 0.0663, 0.9076], ["O", 0.8205, 0.0165, 0.6878], ["Al", 0.9102, 0.959, 0.8828], ["O", 0.8741, 0.5581, 0.9147], ["O", 0.2158, 0.6078, 0.9103], ["O", 0.3475, 0.7093, 0.7308], ["Al", 0.1535, 0.4981, 0.9433], ["O", 0.4903, 0.8685, 0.6811], ["O", 0.104, 0.5942, 0.7019], ["Al", 0.4782, 0.6373, 0.9522], ["Al", 0.2282, 0.286, 0.7175], ["Sm", 0.1874, 0.2491, 0.8296], ["O", 0.1596, 0.7994, 0.7494], ["Sm", 0.7108, 0.1911, 0.6711], ["Al", 0.4088, 0.9607, 0.6657], ["O", 0.6584, 0.3263, 0.6408], ["O", 0.1948, 0.8775, 0.9591], ["O", 0.1304, 0.1606, 0.6819], ["O", 0.793, 0.6418, 0.961], ["O", 0.005, 0.3627, 0.92], ["Al", 0.3228, 0.567, 0.7608], ["Al", 0.5147, 0.9048, 0.8606], ["Al", 0.833, 0.9293, 0.6574], ["Sm", 0.9902, 0.7994, 0.9363], ["O", 0.1467, 0.5419, 0.766], ["Al", 0.6077, 0.8869, 0.7754], ["O", 0.9542, 0.8931, 0.757], ["O", 0.9913, 0.9828, 0.961], ["O", 0.9198, 0.5489, 0.7495], ["O", 0.5022, 0.8817, 0.82]]}, "definitions": "The barrier for holes is the channel's valence edge less the insulator's, and that for electrons is the insulator's conduction edge less the channel's. By our own rule, the glass's valence edge passes over one filled level for every 20 anions, which in oxides usually puts it 0.2 to 0.7 eV under the highest, and with nitrogen can put it further. Its conduction edge passes over up to as many empty levels that are spread over fewer than ten atoms.", "run_times": ["r²SCAN and HSE06 on the channel's crystal in our DFT code (4 atoms): 11 s on 16 vCPUs (Intel Xeon).", "melt, quench and vibrations of the glass with PET-MAD, 6 runs (115 atoms): 1,391 to 3,081 s each on 4 vCPUs (AMD EPYC, Intel Xeon).", "r²SCAN relaxation of the glass in our DFT code, 6 runs (115 atoms): 122 to 533 s each on 16 vCPUs (AMD EPYC, Intel Xeon).", "levels of the glass in our DFT code, once with HSE06 and twice with dielectric-dependent PBE0, 6 runs (115 atoms): 347 to 653 s each on 16 vCPUs (Intel Xeon).", "melt and quench of the insulator on the channel with PET-MAD, 10 runs (302 atoms): 640 to 1,738 s each on 16 vCPUs (AMD EPYC, Intel Xeon).", "r²SCAN relaxation of the stack in our DFT code, 10 runs (392 atoms): 414 to 1,351 s each on 16 vCPUs (Intel Xeon)."]}